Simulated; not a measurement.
{"formula": "CdSe", "space_group": "P6_3mc", "property": "point defect", "of": {"defect": "O on Se's site", "site": ["Se", "2b", "1/3", "2/3", 0.4379]}, "method": {"name": "r²SCAN+rVV10 supercell at one k-point, searched from several starting structures in PBEsol, corrected for its size, and set against HSE06's band edges", "program": "VASP 6.6.1, with our DFT code for the band edges and the permittivity, and pydefect 0.10.1 for the correction", "known_error": "This sort of defect wasn't checked systematically, but donors' levels deeper than 0.1 eV were 0.4 eV from measured ones on average, and anion vacancies' 0.6 eV; formation energies were 0.5 eV off for Schottky and Frenkel pairs, nearly all in halides, and a like calculation of neutral oxygen vacancies was 0.8 eV off."}, "notes": ["Charges from +2 to −2 were calculated, in a supercell of 56 atoms whose images lie 11.4 Å apart. There, at one mean-value k-point, away from Γ, VASP relaxed 16 defect structures with PBEsol, and then, with r²SCAN+rVV10, the best at each charge that the defect held. A relaxation stops, often at its first step in the second functional, once it is predicted to gain under 4 meV more in the first or 8 meV in the second, and that gain is counted. One that runs out of steps may have up to 50 meV left. The size correction (after Kumagai and Oba) uses a static permittivity of 9.7 to 9.9 by axis. Of two sites it is on the one that is lowest at a charge of 0, by 0.04 eV in PBEsol. Its other charges were started only there, and on another site its levels may differ.", "O₂ is taken as no richer than at 1000 K and 1 bar, and all else is at 0 K.", "The remaining notes are on the crystal's structure and ground state.", "A crystal with this formula and space group has been made, but this one began from another, predicted structure, and needn't have the same arrangement of atoms."], "caution": "Some of these results are doubtful; see the notes after them.", "values": {"host_band_gap_eV": 1.55, "stable_charges": [0], "transition_levels": [], "formation_energy_with_fermi_level_at_valence_band_top_eV": {"0": 0.68, "-1": 3.04}, "formation_energy_with_fermi_level_in_mid_gap_eV": 0.68, "growth_for_these_energies": {"favours_the_defect": "most", "chemical_potentials_from_elements_at_0_K_eV": {"O": -2.63, "Se": -1.45}, "in_equilibrium_with": ["solid CdO from the Materials Project"]}}, "structure": {"cell": {"a": 4.316, "c": 14.081}, "sites": [["Cd", "2a", 0, 0, 0], ["Cd", "2b", "1/3", "2/3", 0.2501], ["Se", "2a", 0, 0, 0.1877], ["Se", "2b", "1/3", "2/3", 0.4379]], "relaxed_in": "r²SCAN+rVV10", "starting_structure": "a calculated one from the Open Quantum Materials Database"}, "ground_state": {"method": "r²SCAN+rVV10", "program": "our DFT code", "energy_above_hull_meV_per_atom": 0, "magnetic_order": "none"}, "notes_on_the_results": {"notes": ["Aligned by the mean electrostatic potential, HSE06's valence-band top lies 0.27 eV below r²SCAN+rVV10's, and its conduction-band bottom 0.24 eV above r²SCAN+rVV10's, whose gap is 1.04 eV with the supercell's settings. Unless it is said below, a deep level stays put while those edges move, so its depth changes by that edge's shift.", "The defect is neutral at every Fermi level, with no level in the gap.", "At a charge of 0, it has 4 Cd at 2.26 Å, where Se had 4 Cd at 2.64 Å.", "With the Fermi level at the valence-band top, the formation energy is 2.00 eV at a charge of +2. By these runs that charge is never stable, and in a larger cell the defect may not keep it.", "At a charge of −1, where it isn't stable, the last carriers may be the band's own, which only so small a cell holds near the defect. An electron that might trap itself beside it wasn't sought. Only the nearest neighbours are listed, so longer bonds may be left out.", "The remaining notes are on the crystal's structure and ground state.", "At its size, the gap in r²SCAN+rVV10 is typically 20 to 40% too narrow, by our tests, and can be under half the real one."]}, "run_times": {"this_property": ["Our DFT code, r²SCAN single point, 2 runs (8 atoms): 8 s (54 k-points) and 14 s (243 k-points) on 4 vCPUs (AMD EPYC).", "Our DFT code, r²SCAN single point with band energies, 3 runs (8 atoms): from 9 s (54 k-points, bands at 3 k-points) to 13 s (54 k-points, bands at 46 k-points) on 4 vCPUs (AMD EPYC), summing to 34 s.", "Our DFT code, HSE06 single point (8 atoms, 98 k-points): 45 s on 16 vCPUs (AMD EPYC).", "Our DFT code, r²SCAN DFPT Γ-point phonons, permittivity and Born charges with their ground state (8 atoms, 147 k-points, 400-point k-mesh for the density and further k-points of its own for the field's response): 86 s on 16 vCPUs (AMD EPYC).", "pydefect, finite-size charge corrections, 17 runs: 2 to 4 s each on 4 vCPUs, summing to 39 s.", "Its runs, timed or not, include those on the perfect crystal, and any on an element, but not those behind its hull of competing phases."]}}